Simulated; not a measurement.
{"formula": "Y2O2Te", "space_group": "I4/mmm", "property": "spin–orbit splittings at the band edges", "method": {"name": "r²SCAN with spin–orbit coupling", "program": "dft", "known_error": "In our tests on 11 semiconductors with no atom heavier than tellurium, r²SCAN's split-off energies were typically 5% under the measured ones (in Carrier and Wei, arXiv:cond-mat/0403409), while its gaps are usually too narrow, and its spin splittings have had only one test against measurement (Sakano et al., arXiv:1205.3005)."}, "notes": ["The bands, and so the gap, were made self-consistent with spin–orbit coupling, with no atom moved.", "The crystal has an inversion, which with time reversal keeps every level twofold, so no band's spins are split.", "Coordinates of k are in the reciprocal axes of the conventional cell.", "The remaining notes are on the crystal's structure and ground state.", "The gap in r²SCAN is typically 20 to 30% too narrow, by our tests."], "values": {"r²SCAN_gap_without_the_coupling_eV": 1.44, "r²SCAN_gap_with_the_coupling_eV": 1.43, "valence_top_at": "near k = (0.42, 0, 0)", "conduction_bottom_at": "zone-boundary point k = (0.5, 0.5, 0)", "valence_spin_splitting_meV": 0, "valence_spin_splitting_coefficient_α_eV_Å": 0, "conduction_spin_splitting_meV": 0, "conduction_spin_splitting_coefficient_α_eV_Å": 0}, "structure": {"cell": {"a": 3.924, "c": 12.464}, "sites": [["Y", "4e", 0, 0, 0.3367], ["O", "4d", 0, 0.5, 0.25], ["Te", "2a", 0, 0, 0]], "relaxed_in": "r²SCAN", "starting_structure": "a calculated one from the Materials Project"}, "ground_state": {"method": "r²SCAN", "program": "dft", "energy_above_hull_meV_per_atom": 0, "magnetic_order": "none"}, "notes_on_the_results": {"notes": ["Without the coupling, neither edge is a threefold level that lies clear of the other bands, so no split-off energy is given."]}, "run_times": {"this_property": ["r²SCAN+SOC single point with band energies (5 atoms, 100 k-points, with a search for the band edges over many further k-points): 6 s on 16 vCPUs (AMD EPYC)."]}}